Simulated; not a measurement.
{"formula": "Y2MnSe4", "space_group": "Fd-3m", "property": "refractive index and optical absorption", "method": {"name": "r²SCAN+rVV10 by independent particles, moved to HSE06's gap, without excitons, local fields, phonons or spin–orbit coupling", "program": "dft", "known_error": "We have no test on magnets, and in our tests on 54 other crystals with direct gaps over 1.2 eV, it missed the refractive index measured below the gap by 3% on average."}, "notes": ["In a magnet one shift for all transitions is crude, and those within an ion's own shell, which colour many such crystals, are missing. Its magnetic order, with its orbitals, has less symmetry than the given structure, and so adds to any difference between polarisations. Domains, or warmth, would average that part out.", "The onsets share the error of HSE06's gap. In our tests on eight chalcogenides of divalent manganese, HSE06 missed the measured gap by 0.3 eV on average, and was about 1 eV too narrow in the one oxide.", "The remaining notes are on the crystal's structure and ground state.", "Without a U, the gap in r²SCAN+rVV10 of a compound with moments on an open d shell can be several times too narrow.", "r²SCAN+rVV10 can choose the wrong magnetic order, or give one to a crystal that really has none."], "caution": "Some of these results are doubtful; see the notes after them.", "structure": {"origin_choice": 2, "cell": {"a": 11.53}, "sites": [["Y", "16c", 0, 0, 0], ["Mn", "8b", 0.375, 0.375, 0.375], ["Se", "32e", 0.247, 0.247, 0.247]], "relaxed_in": "r²SCAN+rVV10", "starting_structure": "a calculated one, made by putting other elements into a structure from the Materials Project or the Crystallography Open Database and relaxing it with the learned potential PET-OMat"}, "values": {"refractive_index_at_long_wavelengths": 2.48, "electronic_permittivity": 6.16, "refractive_index_at_589_nm": 2.7, "abbe_number": null, "onset_of_direct_absorption_at_1_per_μm_eV": 2.95, "onset_above_band_gap_eV": 0.93, "onset_of_direct_absorption_at_10_per_μm_eV": 3.33, "direct_absorption_at_589_nm_per_μm": 0.25, "efficiency_of_an_ideal_solar_cell_0.5_μm_thick_by_direct_absorption_percent": 10.3}, "ground_state": {"method": "r²SCAN+rVV10", "program": "dft", "energy_above_hull_meV_per_atom": 20, "magnetic_order": "antiferromagnetic"}, "notes_on_the_results": {"notes": ["Every transition is moved up by 0.51 eV, which makes the least direct gap 2.02 eV, as in HSE06. That is also its band gap.", "The transition across r²SCAN+rVV10's least direct gap is weak: its Kane energy 2|p|²/m is 0.18 eV, as a mean over polarisations. The first transition at that point whose mean Kane energy is 1 eV or more lies 1.36 eV higher.", "Direct absorption that is under 1 per μm, but can still matter in a thick piece, begins at the least direct gap of 2.02 eV.", "Some polarisation reaches 1 per μm at 2.35 eV, but from 2.66 to 2.92 eV none does, and only at 2.99 eV do they all. In between, the strongest absorption falls back to 0.81 per μm, at 2.78 eV.", "Up to 9 eV, the mean ε₂, smoothed, has peaks of 8.9 at 3.8 eV and 9.3 at 7.0 eV.", "Light of 589 nm lies above the direct gap, so the index there is the real part of a complex one, which we haven't tested and which can change fast with the wavelength. The mean index rises by 0.1790 from 656 to 486 nm, for an Abbe number of 9.5, which doesn't count, since the crystal absorbs at or near those wavelengths.", "Sunlight (AM1.5G) offers 14.2 mA/cm² above the band gap of 2.02 eV, of which a film 500 nm thick on a mirror, with no reflection at its front, absorbs 6.6. With only the radiative loss of a perfect absorber with that gap, a film's efficiency would be 10.3%.", "The order of its spins splits polarisations that the given structure makes alike, so the spread of the onsets is unsure, and the birefringence may owe something to that order.", "A weaker band lies below the main absorption, and the onset at 1 per μm may be either's."]}, "run_times": {"this_property": ["HSE06 single point with band energies (28 atoms, 8 k-points, bands at 3 k-points, spin-polarised): 96 s on 32 vCPUs (AMD EPYC).", "r²SCAN+rVV10 single point with independent-particle optics, 2 runs (28 atoms, 64 k-points, spin-polarised): 91 s (1 k-point for the optics, 111 empty bands) and 69 min (197 empty bands) on 16 vCPUs (AMD EPYC).", "Together these used 20 vCPU-hours."]}}